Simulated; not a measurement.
{"material": "amorphous Sc₀.₉Al₀.₁O₁.₅ on GaN", "family": "amorphous insulators on GaN and silicon carbide", "design": {"channel": "GaN", "host": "Sc", "guest": "Al", "share": 0.1, "nitrogen": 0}, "what": "one periodic stack of amorphous Sc₀.₉Al₀.₁O₁.₅ and GaN(0001), with two interfaces", "formula": "Al5Ga120Sc41H18N120O78", "method": "Quenched from the melt with the learned potential PET-MAD, and partly relaxed in r²SCAN with the channel's inner planes held. The barriers use this stack's line-up, HSE06 edges for the channel, and dielectric-dependent PBE0 edges for the vibrating glass. The channel is two mirrored halves, whose backs are capped with hydrogen and face each other across a gap.", "check_against_measurements": {"summary": "Barriers for holes were compared with 18 photoemission values from three groups, mostly of simple oxides on GaN. A change of insulator within one group's values was 0.63 eV off, against 1.03 eV for predicting no change, but among the metal oxides alone it was hardly better than predicting no change. Barriers for electrons failed the same check (1.6 eV off, no better than no change), and oxynitrides, the interface's own dipole and the other properties are unchecked.", "properties": {"barrier for holes": {"bar": "missed, with an error in a change of 0.63 eV, where 0.5 was allowed and predicting no change gives 1.03", "least_change_taken_as_resolved": "0.65 eV"}}, "failed": {"barrier for electrons": "an error in a change of 1.63 eV, against a bar of 0.50 and 1.60 for predicting no change"}}, "known_limit": "Against 12 measured cases on GaN and SiC, ten of this method's conduction edges were within about 0.8 eV, as often high as low. MgO's was about 3 eV too low, and that of an oxide of Al and Ti 1.5 eV too high. So a change in the barrier for electrons between insulators was no better than predicting none.", "caveats": ["By our own rule, a cell is partly crystallised if its cations' strongest Bragg peak is over half a perfect crystal's. Glassy ones have 0.15 to 0.4 of it, and some lie between.", "The hybrid's gaps of these glasses can miss those of real films by about 2 eV either way. Silica's is 9.9 eV against a measured 8.9 (Afanas'ev and Stesmans, 2000), and MgO's barriers on GaN are 2.3 eV for holes and 0.1 for electrons, against a measured 1.2 and 2.8 (Supardan and colleagues, 2019)."], "quench_ps": 13.8, "partly_crystallised": false, "strongest_bragg_peak_of_the_cations": 0.318, "barriers_ev": {"electrons": 1.935, "holes": 0.87}, "r2scan_gap_at_one_k_point_ev": 2.383, "largest_force_left_ev_angstrom": 0.035, "structure_from_learned_potential": {"lattice_angstrom": [[9.567, 5.524, 0.0], [-9.567, 5.524, 0.0], [0.0, 0.0, 46.471]], "sites_fractional": [["Ga", 0.9993, 0.501, 0.6063], ["Ga", 0.1672, 0.8338, 0.6034], ["Ga", 0.0003, 0.0021, 0.6027], ["Ga", 0.1637, 0.332, 0.6017], ["Ga", 0.3324, 0.6679, 0.6023], ["Ga", 0.3344, 0.1672, 0.6027], ["Ga", 0.5004, 0.4999, 0.6013], ["Ga", 0.6722, 0.8353, 0.6049], ["Ga", 0.5001, 0.9996, 0.6035], ["Ga", 0.6688, 0.3352, 0.6034], ["Ga", 0.8348, 0.6694, 0.6035], ["Ga", 0.8338, 0.1685, 0.6044], ["N", 0.1638, 0.6653, 0.5901], ["N", 0.3342, 0.9986, 0.5894], ["N", 0.168, 0.1675, 0.5891], ["N", 0.3323, 0.5001, 0.5894], ["N", 0.5036, 0.834, 0.5906], ["N", 0.5018, 0.3333, 0.5893], ["N", 0.6678, 0.6687, 0.5897], ["N", 0.8345, 0.0036, 0.5896], ["N", 0.6669, 0.1669, 0.5904], ["N", 0.8345, 0.502, 0.5903], ["N", 0.001, 0.8351, 0.5898], ["N", 0.9975, 0.3356, 0.5902], ["Ga", 0.1655, 0.666, 0.5481], ["Ga", 0.3335, 0.9994, 0.5477], ["Ga", 0.1668, 0.1665, 0.5474], ["Ga", 0.3331, 0.4999, 0.5474], ["Ga", 0.5012, 0.8337, 0.5482], ["Ga", 0.5004, 0.3329, 0.5475], ["Ga", 0.6674, 0.6678, 0.5478], ["Ga", 0.8333, 0.0007, 0.5479], ["Ga", 0.6669, 0.1667, 0.5481], ["Ga", 0.834, 0.5003, 0.5482], ["Ga", 0.0001, 0.8334, 0.5478], ["Ga", 0.9989, 0.334, 0.5481], ["N", 0.0, 0.5, 0.5341], ["N", 0.1667, 0.8333, 0.5341], ["N", 0.0, 0.0, 0.5341], ["N", 0.1667, 0.3333, 0.5341], ["N", 0.3333, 0.6667, 0.5341], ["N", 0.3333, 0.1667, 0.5341], ["N", 0.5, 0.5, 0.5341], ["N", 0.6667, 0.8333, 0.5341], ["N", 0.5, 0.0, 0.5341], ["N", 0.6667, 0.3333, 0.5341], ["N", 0.8333, 0.6667, 0.5341], ["N", 0.8333, 0.1667, 0.5341], ["Ga", 0.0, 0.5, 0.492], ["Ga", 0.1667, 0.8333, 0.492], ["Ga", 0.0, 0.0, 0.492], ["Ga", 0.1667, 0.3333, 0.492], ["Ga", 0.3333, 0.6667, 0.492], ["Ga", 0.3333, 0.1667, 0.492], ["Ga", 0.5, 0.5, 0.492], ["Ga", 0.6667, 0.8333, 0.492], ["Ga", 0.5, 0.0, 0.492], ["Ga", 0.6667, 0.3333, 0.492], ["Ga", 0.8333, 0.6667, 0.492], ["Ga", 0.8333, 0.1667, 0.492], ["N", 0.1667, 0.6667, 0.4782], ["N", 0.3333, 1.0, 0.4782], ["N", 0.1667, 0.1667, 0.4782], ["N", 0.3333, 0.5, 0.4782], ["N", 0.5, 0.8333, 0.4782], ["N", 0.5, 0.3333, 0.4782], ["N", 0.6667, 0.6667, 0.4782], ["N", 0.8333, 1.0, 0.4782], ["N", 0.6667, 0.1667, 0.4782], ["N", 0.8333, 0.5, 0.4782], ["N", 0.0, 0.8333, 0.4782], ["N", 1.0, 0.3333, 0.4782], ["Ga", 0.1667, 0.6667, 0.4361], ["Ga", 0.3333, 1.0, 0.4361], ["Ga", 0.1667, 0.1667, 0.4361], ["Ga", 0.3333, 0.5, 0.4361], ["Ga", 0.5, 0.8333, 0.4361], ["Ga", 0.5, 0.3333, 0.4361], ["Ga", 0.6667, 0.6667, 0.4361], ["Ga", 0.8333, 1.0, 0.4361], ["Ga", 0.6667, 0.1667, 0.4361], ["Ga", 0.8333, 0.5, 0.4361], ["Ga", 0.0, 0.8333, 0.4361], ["Ga", 1.0, 0.3333, 0.4361], ["N", 0.0, 0.5, 0.4223], ["N", 0.1667, 0.8333, 0.4223], ["N", 0.0, 0.0, 0.4223], ["N", 0.1667, 0.3333, 0.4223], ["N", 0.3333, 0.6667, 0.4223], ["N", 0.3333, 0.1667, 0.4223], ["N", 0.5, 0.5, 0.4223], ["N", 0.6667, 0.8333, 0.4223], ["N", 0.5, 0.0, 0.4223], ["N", 0.6667, 0.3333, 0.4223], ["N", 0.8333, 0.6667, 0.4223], ["N", 0.8333, 0.1667, 0.4223], ["Ga", 0.0, 0.5, 0.3802], ["Ga", 0.1667, 0.8333, 0.3802], ["Ga", 0.0, 0.0, 0.3802], ["Ga", 0.1667, 0.3333, 0.3802], ["Ga", 0.3333, 0.6667, 0.3802], ["Ga", 0.3333, 0.1667, 0.3802], ["Ga", 0.5, 0.5, 0.3802], ["Ga", 0.6667, 0.8333, 0.3802], ["Ga", 0.5, 0.0, 0.3802], ["Ga", 0.6667, 0.3333, 0.3802], ["Ga", 0.8333, 0.6667, 0.3802], ["Ga", 0.8333, 0.1667, 0.3802], ["N", 0.1667, 0.6667, 0.3664], ["N", 0.3333, 1.0, 0.3664], ["N", 0.1667, 0.1667, 0.3664], ["N", 0.3333, 0.5, 0.3664], ["N", 0.5, 0.8333, 0.3664], ["N", 0.5, 0.3333, 0.3664], ["N", 0.6667, 0.6667, 0.3664], ["N", 0.8333, 1.0, 0.3664], ["N", 0.6667, 0.1667, 0.3664], ["N", 0.8333, 0.5, 0.3664], ["N", 0.0, 0.8333, 0.3664], ["N", 1.0, 0.3333, 0.3664], ["H", 0.3333, 1.0, 0.3445], ["H", 0.1667, 0.1667, 0.3445], ["H", 0.3333, 0.5, 0.3445], ["H", 0.5, 0.8333, 0.3445], ["H", 0.6667, 0.6667, 0.3445], ["H", 0.6667, 0.1667, 0.3445], ["H", 0.8333, 0.5, 0.3445], ["H", 0.0, 0.8333, 0.3445], ["H", 1.0, 0.3333, 0.3445], ["Ga", 0.9969, 0.4967, 0.9979], ["Ga", 0.1662, 0.8301, 0.0005], ["Ga", 0.9991, 0.9946, 0.0009], ["Ga", 0.1627, 0.3281, 0.9989], ["Ga", 0.327, 0.6618, 0.0008], ["Ga", 0.3318, 0.1615, 0.9986], ["Ga", 0.4985, 0.492, 0.0015], ["Ga", 0.6626, 0.8281, 0.0016], ["Ga", 0.4971, 0.9975, 0.9993], ["Ga", 0.6654, 0.3309, 0.9989], ["Ga", 0.8334, 0.6652, 0.9994], ["Ga", 0.8324, 0.1648, 0.0002], ["N", 0.1612, 0.6614, 0.0137], ["N", 0.3312, 0.997, 0.0138], ["N", 0.1661, 0.163, 0.0133], ["N", 0.3303, 0.4948, 0.0135], ["N", 0.4957, 0.8304, 0.0137], ["N", 0.4978, 0.3257, 0.0138], ["N", 0.6657, 0.6621, 0.0141], ["N", 0.8318, 0.9969, 0.0136], ["N", 0.6652, 0.1644, 0.0133], ["N", 0.8316, 0.4968, 0.0129], ["N", 0.9996, 0.8297, 0.0144], ["N", 0.9982, 0.3324, 0.0133], ["Ga", 0.1654, 0.6656, 0.0558], ["Ga", 0.3333, 1.0, 0.0557], ["Ga", 0.1672, 0.1666, 0.0555], ["Ga", 0.3326, 0.499, 0.0557], ["Ga", 0.4993, 0.8334, 0.0559], ["Ga", 0.4999, 0.3317, 0.0558], ["Ga", 0.6672, 0.666, 0.0561], ["Ga", 0.8335, 0.0, 0.0559], ["Ga", 0.6664, 0.1666, 0.0555], ["Ga", 0.8334, 0.4996, 0.0552], ["Ga", 0.0, 0.8327, 0.056], ["Ga", 0.0001, 0.3337, 0.0554], ["N", 0.0, 0.5, 0.0697], ["N", 0.1667, 0.8333, 0.0697], ["N", 0.0, 0.0, 0.0697], ["N", 0.1667, 0.3333, 0.0697], ["N", 0.3333, 0.6667, 0.0697], ["N", 0.3333, 0.1667, 0.0697], ["N", 0.5, 0.5, 0.0697], ["N", 0.6667, 0.8333, 0.0697], ["N", 0.5, 0.0, 0.0697], ["N", 0.6667, 0.3333, 0.0697], ["N", 0.8333, 0.6667, 0.0697], ["N", 0.8333, 0.1667, 0.0697], ["Ga", 0.0, 0.5, 0.1118], ["Ga", 0.1667, 0.8333, 0.1118], ["Ga", 0.0, 0.0, 0.1118], ["Ga", 0.1667, 0.3333, 0.1118], ["Ga", 0.3333, 0.6667, 0.1118], ["Ga", 0.3333, 0.1667, 0.1118], ["Ga", 0.5, 0.5, 0.1118], ["Ga", 0.6667, 0.8333, 0.1118], ["Ga", 0.5, 0.0, 0.1118], ["Ga", 0.6667, 0.3333, 0.1118], ["Ga", 0.8333, 0.6667, 0.1118], ["Ga", 0.8333, 0.1667, 0.1118], ["N", 0.1667, 0.6667, 0.1256], ["N", 0.3333, 1.0, 0.1256], ["N", 0.1667, 0.1667, 0.1256], ["N", 0.3333, 0.5, 0.1256], ["N", 0.5, 0.8333, 0.1256], ["N", 0.5, 0.3333, 0.1256], ["N", 0.6667, 0.6667, 0.1256], ["N", 0.8333, 1.0, 0.1256], ["N", 0.6667, 0.1667, 0.1256], ["N", 0.8333, 0.5, 0.1256], ["N", 0.0, 0.8333, 0.1256], ["N", 1.0, 0.3333, 0.1256], ["Ga", 0.1667, 0.6667, 0.1677], ["Ga", 0.3333, 1.0, 0.1677], ["Ga", 0.1667, 0.1667, 0.1677], ["Ga", 0.3333, 0.5, 0.1677], ["Ga", 0.5, 0.8333, 0.1677], ["Ga", 0.5, 0.3333, 0.1677], ["Ga", 0.6667, 0.6667, 0.1677], ["Ga", 0.8333, 1.0, 0.1677], ["Ga", 0.6667, 0.1667, 0.1677], ["Ga", 0.8333, 0.5, 0.1677], ["Ga", 0.0, 0.8333, 0.1677], ["Ga", 1.0, 0.3333, 0.1677], ["N", 0.0, 0.5, 0.1814], ["N", 0.1667, 0.8333, 0.1814], ["N", 0.0, 0.0, 0.1814], ["N", 0.1667, 0.3333, 0.1814], ["N", 0.3333, 0.6667, 0.1814], ["N", 0.3333, 0.1667, 0.1814], ["N", 0.5, 0.5, 0.1814], ["N", 0.6667, 0.8333, 0.1814], ["N", 0.5, 0.0, 0.1814], ["N", 0.6667, 0.3333, 0.1814], ["N", 0.8333, 0.6667, 0.1814], ["N", 0.8333, 0.1667, 0.1814], ["Ga", 0.0, 0.5, 0.2236], ["Ga", 0.1667, 0.8333, 0.2236], ["Ga", 0.0, 0.0, 0.2236], ["Ga", 0.1667, 0.3333, 0.2236], ["Ga", 0.3333, 0.6667, 0.2236], ["Ga", 0.3333, 0.1667, 0.2236], ["Ga", 0.5, 0.5, 0.2236], ["Ga", 0.6667, 0.8333, 0.2236], ["Ga", 0.5, 0.0, 0.2236], ["Ga", 0.6667, 0.3333, 0.2236], ["Ga", 0.8333, 0.6667, 0.2236], ["Ga", 0.8333, 0.1667, 0.2236], ["N", 0.1667, 0.6667, 0.2373], ["N", 0.3333, 1.0, 0.2373], ["N", 0.1667, 0.1667, 0.2373], ["N", 0.3333, 0.5, 0.2373], ["N", 0.5, 0.8333, 0.2373], ["N", 0.5, 0.3333, 0.2373], ["N", 0.6667, 0.6667, 0.2373], ["N", 0.8333, 1.0, 0.2373], ["N", 0.6667, 0.1667, 0.2373], ["N", 0.8333, 0.5, 0.2373], ["N", 0.0, 0.8333, 0.2373], ["N", 1.0, 0.3333, 0.2373], ["H", 0.3333, 1.0, 0.2593], ["H", 0.1667, 0.1667, 0.2593], ["H", 0.3333, 0.5, 0.2593], ["H", 0.5, 0.8333, 0.2593], ["H", 0.6667, 0.6667, 0.2593], ["H", 0.6667, 0.1667, 0.2593], ["H", 0.8333, 0.5, 0.2593], ["H", 0.0, 0.8333, 0.2593], ["H", 1.0, 0.3333, 0.2593], ["O", 0.6642, 0.8948, 0.8043], ["O", 0.9903, 0.9696, 0.9606], ["O", 0.9685, 0.272, 0.7007], ["O", 0.4441, 0.9583, 0.7413], ["Sc", 0.5007, 0.339, 0.933], ["O", 0.1593, 0.4394, 0.7629], ["Sc", 0.0126, 0.1732, 0.6659], ["Sc", 0.336, 0.8175, 0.6675], ["O", 0.9865, 0.8411, 0.6844], ["O", 0.6607, 0.4923, 0.909], ["O", 0.1899, 0.9373, 0.8573], ["O", 0.8383, 0.1766, 0.6452], ["O", 0.8177, 0.3286, 0.9104], ["O", 0.3737, 0.1875, 0.8103], ["Sc", 0.3897, 0.3995, 0.825], ["O", 0.3187, 0.6504, 0.9609], ["Sc", 0.1649, 0.9997, 0.6658], ["Sc", 0.2463, 0.8714, 0.7299], ["O", 0.8212, 0.5018, 0.6927], ["O", 0.6792, 0.6799, 0.687], ["O", 0.3295, 0.1586, 0.958], ["O", 0.6545, 0.8355, 0.8656], ["O", 0.6148, 0.3061, 0.7512], ["Sc", 0.8303, 0.5134, 0.9321], ["Sc", 0.1543, 0.1533, 0.9351], ["O", 0.1291, 0.6804, 0.8153], ["O", 0.8339, 0.8468, 0.9073], ["Sc", 0.4832, 0.6421, 0.9466], ["Al", 0.0593, 0.2722, 0.7813], ["Sc", 0.5708, 0.2718, 0.7971], ["O", 0.5049, 0.8306, 0.689], ["O", 0.1234, 0.9341, 0.8], ["O", 0.3692, 0.5557, 0.8059], ["Sc", 0.6673, 0.9895, 0.6692], ["O", 0.1571, 0.3348, 0.6416], ["O", 0.8636, 0.6772, 0.9602], ["Sc", 0.5219, 0.6822, 0.7122], ["O", 0.6065, 0.1113, 0.7881], ["O", 0.3246, 0.6614, 0.6422], ["Sc", 0.4997, 0.8356, 0.8926], ["Sc", 0.828, 0.0182, 0.8786], ["O", 0.8233, 0.1547, 0.9599], ["O", 0.5508, 0.5691, 0.8472], ["O", 0.554, 0.4557, 0.7955], ["O", 0.5202, 0.169, 0.9085], ["O", 0.1403, 0.7335, 0.7612], ["O", 0.6672, 0.337, 0.9583], ["O", 0.5963, 0.5806, 0.7387], ["Sc", 0.0062, 0.8477, 0.8806], ["O", 0.1536, 0.4805, 0.9094], ["O", 0.6511, 0.8139, 0.9617], ["O", 0.3336, 0.5102, 0.7002], ["O", 0.3373, 0.1499, 0.6416], ["Sc", 0.5184, 0.7433, 0.8297], ["O", 0.4922, 0.0178, 0.96], ["Al", 0.0153, 0.8242, 0.9427], ["O", 0.867, 0.6471, 0.7947], ["Sc", 0.747, 0.1036, 0.8143], ["Sc", 0.674, 0.4668, 0.7259], ["O", 0.6765, 0.9964, 0.9128], ["O", 0.4932, 0.4946, 0.6412], ["Sc", 0.3331, 0.2036, 0.7147], ["Sc", 0.7348, 0.565, 0.8254], ["O", 0.1786, 0.7321, 0.6955], ["O", 0.3317, 0.8277, 0.913], ["O", 0.9166, 0.2464, 0.7998], ["Sc", 0.2788, 0.8457, 0.8336], ["O", 0.1651, 0.2279, 0.8023], ["Sc", 0.6771, 0.6669, 0.8838], ["O", 0.6637, 0.1656, 0.6913], ["O", 0.67, 0.3377, 0.6439], ["O", 0.4987, 0.4849, 0.9617], ["O", 0.7445, 0.1361, 0.8581], ["O", 0.1278, 0.2932, 0.9602], ["O", 0.6778, 0.3554, 0.8362], ["O", 0.0242, 0.17, 0.7482], ["O", 0.9796, 0.5007, 0.6461], ["O", 0.3369, 0.0299, 0.6906], ["O", 0.5045, 0.9977, 0.6442], ["Sc", 0.4443, 0.5123, 0.767], ["O", 0.1677, 0.8288, 0.9602], ["Sc", 0.2214, 0.1121, 0.7782], ["Sc", 0.6604, 0.1549, 0.937], ["O", 0.1741, 0.1851, 0.6913], ["Sc", 0.6893, 0.2674, 0.875], ["Al", 0.8277, 0.8298, 0.669], ["O", 0.8371, 0.6844, 0.8604], ["Sc", 0.995, 0.3219, 0.9331], ["O", 0.3953, 0.7871, 0.8559], ["Al", 0.8843, 0.1044, 0.7232], ["Sc", 0.2934, 0.4387, 0.8901], ["Sc", 0.8158, 0.9682, 0.9396], ["Sc", 0.1653, 0.095, 0.8397], ["O", 0.3927, 0.8175, 0.8003], ["O", 0.8303, 0.6756, 0.6435], ["O", 0.0033, 0.6917, 0.9147], ["Sc", 0.8388, 0.3398, 0.6716], ["O", 0.1695, 0.8325, 0.6435], ["O", 0.8449, 0.9955, 0.691], ["Sc", 0.2387, 0.6376, 0.7833], ["O", 0.0077, 0.0121, 0.6426], ["O", 0.7264, 0.0396, 0.7414], ["Sc", 0.3336, 0.992, 0.9321], ["Sc", 0.1728, 0.6557, 0.9317], ["Al", 0.0461, 0.75, 0.7917], ["Sc", 0.5018, 0.1697, 0.6657], ["O", 0.4718, 0.6371, 0.9039], ["O", 0.7119, 0.8626, 0.6438], ["Sc", 0.1677, 0.3545, 0.7249], ["O", 0.2619, 0.3035, 0.8578], ["O", 0.2314, 0.0381, 0.7405], ["Sc", 0.0008, 0.673, 0.672], ["O", 0.9845, 0.0061, 0.8589], ["O", 0.1361, 0.9687, 0.9174], ["O", 0.3204, 0.3218, 0.7463], ["O", 0.4424, 0.6945, 0.7526], ["O", 0.9754, 0.1422, 0.9137], ["Sc", 0.3271, 0.4946, 0.6582], ["Sc", 0.6572, 0.5122, 0.6641], ["Sc", 0.6157, 0.1346, 0.7362], ["O", 0.5272, 0.3426, 0.6942], ["O", 0.3219, 0.3173, 0.9152], ["O", 0.9966, 0.4931, 0.9571], ["Sc", 0.5441, 0.8937, 0.7707]]}, "structure_after_r2scan": {"lattice_angstrom": [[9.567, 5.524, 0.0], [-9.567, 5.524, 0.0], [0.0, 0.0, 46.471]], "sites_fractional": [["Ga", 0.0003, 0.502, 0.6063], ["Ga", 0.1684, 0.8348, 0.6038], ["Ga", 0.0017, 0.003, 0.6032], ["Ga", 0.1647, 0.3331, 0.6021], ["Ga", 0.3339, 0.6689, 0.6029], ["Ga", 0.3353, 0.1675, 0.6031], ["Ga", 0.5013, 0.5004, 0.6018], ["Ga", 0.6736, 0.8362, 0.605], ["Ga", 0.5013, 0.0004, 0.6037], ["Ga", 0.6699, 0.336, 0.6036], ["Ga", 0.8358, 0.67, 0.6038], ["Ga", 0.8351, 0.1692, 0.6046], ["N", 0.1655, 0.6665, 0.5904], ["N", 0.3354, 0.9993, 0.5896], ["N", 0.1691, 0.1686, 0.5894], ["N", 0.3334, 0.5011, 0.5897], ["N", 0.5047, 0.8347, 0.5907], ["N", 0.5027, 0.3339, 0.5895], ["N", 0.6688, 0.6692, 0.5899], ["N", 0.8363, 0.0046, 0.5898], ["N", 0.6682, 0.1679, 0.5905], ["N", 0.8356, 0.503, 0.5903], ["N", 0.0022, 0.8361, 0.5901], ["N", 0.9988, 0.3365, 0.5903], ["Ga", 0.1656, 0.6661, 0.5483], ["Ga", 0.3336, 0.9996, 0.5479], ["Ga", 0.167, 0.1667, 0.5477], ["Ga", 0.3332, 0.5002, 0.5476], ["Ga", 0.5012, 0.8338, 0.5483], ["Ga", 0.5005, 0.3331, 0.5477], ["Ga", 0.6675, 0.6677, 0.548], ["Ga", 0.8337, 0.0009, 0.5481], ["Ga", 0.667, 0.1668, 0.5482], ["Ga", 0.8341, 0.5006, 0.5483], ["Ga", 0.0004, 0.8337, 0.5481], ["Ga", 0.9992, 0.334, 0.5482], ["N", 0.0, 0.5, 0.5341], ["N", 0.1667, 0.8333, 0.5341], ["N", 0.0, 0.0, 0.5341], ["N", 0.1667, 0.3333, 0.5341], ["N", 0.3333, 0.6667, 0.5341], ["N", 0.3333, 0.1667, 0.5341], ["N", 0.5, 0.5, 0.5341], ["N", 0.6667, 0.8333, 0.5341], ["N", 0.5, 0.0, 0.5341], ["N", 0.6667, 0.3333, 0.5341], ["N", 0.8333, 0.6667, 0.5341], ["N", 0.8333, 0.1667, 0.5341], ["Ga", 0.0, 0.5, 0.492], ["Ga", 0.1667, 0.8333, 0.492], ["Ga", 0.0, 0.0, 0.492], ["Ga", 0.1667, 0.3333, 0.492], ["Ga", 0.3333, 0.6667, 0.492], ["Ga", 0.3333, 0.1667, 0.492], ["Ga", 0.5, 0.5, 0.492], ["Ga", 0.6667, 0.8333, 0.492], ["Ga", 0.5, 0.0, 0.492], ["Ga", 0.6667, 0.3333, 0.492], ["Ga", 0.8333, 0.6667, 0.492], ["Ga", 0.8333, 0.1667, 0.492], ["N", 0.1667, 0.6667, 0.4782], ["N", 0.3333, 1.0, 0.4782], ["N", 0.1667, 0.1667, 0.4782], ["N", 0.3333, 0.5, 0.4782], ["N", 0.5, 0.8333, 0.4782], ["N", 0.5, 0.3333, 0.4782], ["N", 0.6667, 0.6667, 0.4782], ["N", 0.8333, 1.0, 0.4782], ["N", 0.6667, 0.1667, 0.4782], ["N", 0.8333, 0.5, 0.4782], ["N", 0.0, 0.8333, 0.4782], ["N", 1.0, 0.3333, 0.4782], ["Ga", 0.1667, 0.6667, 0.4361], ["Ga", 0.3333, 1.0, 0.4361], ["Ga", 0.1667, 0.1667, 0.4361], ["Ga", 0.3333, 0.5, 0.4361], ["Ga", 0.5, 0.8333, 0.4361], ["Ga", 0.5, 0.3333, 0.4361], ["Ga", 0.6667, 0.6667, 0.4361], ["Ga", 0.8333, 1.0, 0.4361], ["Ga", 0.6667, 0.1667, 0.4361], ["Ga", 0.8333, 0.5, 0.4361], ["Ga", 0.0, 0.8333, 0.4361], ["Ga", 1.0, 0.3333, 0.4361], ["N", 0.0, 0.5, 0.4223], ["N", 0.1667, 0.8333, 0.4223], ["N", 0.0, 0.0, 0.4223], ["N", 0.1667, 0.3333, 0.4223], ["N", 0.3333, 0.6667, 0.4223], ["N", 0.3333, 0.1667, 0.4223], ["N", 0.5, 0.5, 0.4223], ["N", 0.6667, 0.8333, 0.4223], ["N", 0.5, 0.0, 0.4223], ["N", 0.6667, 0.3333, 0.4223], ["N", 0.8333, 0.6667, 0.4223], ["N", 0.8333, 0.1667, 0.4223], ["Ga", 0.0, 0.5, 0.3802], ["Ga", 0.1667, 0.8333, 0.3802], ["Ga", 0.0, 0.0, 0.3802], ["Ga", 0.1667, 0.3333, 0.3802], ["Ga", 0.3333, 0.6667, 0.3802], ["Ga", 0.3333, 0.1667, 0.3802], ["Ga", 0.5, 0.5, 0.3802], ["Ga", 0.6667, 0.8333, 0.3802], ["Ga", 0.5, 0.0, 0.3802], ["Ga", 0.6667, 0.3333, 0.3802], ["Ga", 0.8333, 0.6667, 0.3802], ["Ga", 0.8333, 0.1667, 0.3802], ["N", 0.1667, 0.6667, 0.3664], ["N", 0.3333, 1.0, 0.3664], ["N", 0.1667, 0.1667, 0.3664], ["N", 0.3333, 0.5, 0.3664], ["N", 0.5, 0.8333, 0.3664], ["N", 0.5, 0.3333, 0.3664], ["N", 0.6667, 0.6667, 0.3664], ["N", 0.8333, 1.0, 0.3664], ["N", 0.6667, 0.1667, 0.3664], ["N", 0.8333, 0.5, 0.3664], ["N", 0.0, 0.8333, 0.3664], ["N", 1.0, 0.3333, 0.3664], ["H", 0.3333, 1.0, 0.3445], ["H", 0.1667, 0.1667, 0.3445], ["H", 0.3333, 0.5, 0.3445], ["H", 0.5, 0.8333, 0.3445], ["H", 0.6667, 0.6667, 0.3445], ["H", 0.6667, 0.1667, 0.3445], ["H", 0.8333, 0.5, 0.3445], ["H", 0.0, 0.8333, 0.3445], ["H", 1.0, 0.3333, 0.3445], ["Ga", 0.9977, 0.4987, 0.9982], ["Ga", 0.167, 0.8322, 0.0007], ["Ga", 0.0001, 0.9965, 0.001], ["Ga", 0.1632, 0.3299, 0.9991], ["Ga", 0.3278, 0.6638, 0.001], ["Ga", 0.3326, 0.1637, 0.9986], ["Ga", 0.4991, 0.4942, 0.0016], ["Ga", 0.6636, 0.8301, 0.0018], ["Ga", 0.4977, 0.9998, 0.9996], ["Ga", 0.6661, 0.3331, 0.9991], ["Ga", 0.8345, 0.6674, 0.9997], ["Ga", 0.8331, 0.1668, 0.0005], ["N", 0.1622, 0.6636, 0.0138], ["N", 0.332, 0.9992, 0.0139], ["N", 0.1669, 0.1649, 0.0134], ["N", 0.331, 0.4966, 0.0137], ["N", 0.4967, 0.8325, 0.0139], ["N", 0.4985, 0.3279, 0.0138], ["N", 0.6665, 0.6639, 0.0142], ["N", 0.8328, 0.9987, 0.0136], ["N", 0.666, 0.1665, 0.0135], ["N", 0.8324, 0.4989, 0.0131], ["N", 0.0006, 0.8319, 0.0146], ["N", 0.999, 0.3341, 0.0135], ["Ga", 0.1654, 0.6659, 0.0558], ["Ga", 0.3332, 0.0003, 0.0557], ["Ga", 0.1674, 0.1668, 0.0554], ["Ga", 0.3326, 0.4991, 0.0557], ["Ga", 0.4993, 0.8337, 0.0559], ["Ga", 0.4998, 0.3319, 0.0557], ["Ga", 0.6672, 0.6662, 0.056], ["Ga", 0.8336, 0.0003, 0.0559], ["Ga", 0.6665, 0.1669, 0.0555], ["Ga", 0.8335, 0.4998, 0.0552], ["Ga", 0.0001, 0.833, 0.0561], ["Ga", 0.0002, 0.3341, 0.0555], ["N", 0.0, 0.5, 0.0697], ["N", 0.1667, 0.8333, 0.0697], ["N", 0.0, 0.0, 0.0697], ["N", 0.1667, 0.3333, 0.0697], ["N", 0.3333, 0.6667, 0.0697], ["N", 0.3333, 0.1667, 0.0697], ["N", 0.5, 0.5, 0.0697], ["N", 0.6667, 0.8333, 0.0697], ["N", 0.5, 0.0, 0.0697], ["N", 0.6667, 0.3333, 0.0697], ["N", 0.8333, 0.6667, 0.0697], ["N", 0.8333, 0.1667, 0.0697], ["Ga", 0.0, 0.5, 0.1118], ["Ga", 0.1667, 0.8333, 0.1118], ["Ga", 0.0, 0.0, 0.1118], ["Ga", 0.1667, 0.3333, 0.1118], ["Ga", 0.3333, 0.6667, 0.1118], ["Ga", 0.3333, 0.1667, 0.1118], ["Ga", 0.5, 0.5, 0.1118], ["Ga", 0.6667, 0.8333, 0.1118], ["Ga", 0.5, 0.0, 0.1118], ["Ga", 0.6667, 0.3333, 0.1118], ["Ga", 0.8333, 0.6667, 0.1118], ["Ga", 0.8333, 0.1667, 0.1118], ["N", 0.1667, 0.6667, 0.1256], ["N", 0.3333, 1.0, 0.1256], ["N", 0.1667, 0.1667, 0.1256], ["N", 0.3333, 0.5, 0.1256], ["N", 0.5, 0.8333, 0.1256], ["N", 0.5, 0.3333, 0.1256], ["N", 0.6667, 0.6667, 0.1256], ["N", 0.8333, 1.0, 0.1256], ["N", 0.6667, 0.1667, 0.1256], ["N", 0.8333, 0.5, 0.1256], ["N", 0.0, 0.8333, 0.1256], ["N", 1.0, 0.3333, 0.1256], ["Ga", 0.1667, 0.6667, 0.1677], ["Ga", 0.3333, 1.0, 0.1677], ["Ga", 0.1667, 0.1667, 0.1677], ["Ga", 0.3333, 0.5, 0.1677], ["Ga", 0.5, 0.8333, 0.1677], ["Ga", 0.5, 0.3333, 0.1677], ["Ga", 0.6667, 0.6667, 0.1677], ["Ga", 0.8333, 1.0, 0.1677], ["Ga", 0.6667, 0.1667, 0.1677], ["Ga", 0.8333, 0.5, 0.1677], ["Ga", 0.0, 0.8333, 0.1677], ["Ga", 1.0, 0.3333, 0.1677], ["N", 0.0, 0.5, 0.1814], ["N", 0.1667, 0.8333, 0.1814], ["N", 0.0, 0.0, 0.1814], ["N", 0.1667, 0.3333, 0.1814], ["N", 0.3333, 0.6667, 0.1814], ["N", 0.3333, 0.1667, 0.1814], ["N", 0.5, 0.5, 0.1814], ["N", 0.6667, 0.8333, 0.1814], ["N", 0.5, 0.0, 0.1814], ["N", 0.6667, 0.3333, 0.1814], ["N", 0.8333, 0.6667, 0.1814], ["N", 0.8333, 0.1667, 0.1814], ["Ga", 0.0, 0.5, 0.2236], ["Ga", 0.1667, 0.8333, 0.2236], ["Ga", 0.0, 0.0, 0.2236], ["Ga", 0.1667, 0.3333, 0.2236], ["Ga", 0.3333, 0.6667, 0.2236], ["Ga", 0.3333, 0.1667, 0.2236], ["Ga", 0.5, 0.5, 0.2236], ["Ga", 0.6667, 0.8333, 0.2236], ["Ga", 0.5, 0.0, 0.2236], ["Ga", 0.6667, 0.3333, 0.2236], ["Ga", 0.8333, 0.6667, 0.2236], ["Ga", 0.8333, 0.1667, 0.2236], ["N", 0.1667, 0.6667, 0.2373], ["N", 0.3333, 1.0, 0.2373], ["N", 0.1667, 0.1667, 0.2373], ["N", 0.3333, 0.5, 0.2373], ["N", 0.5, 0.8333, 0.2373], ["N", 0.5, 0.3333, 0.2373], ["N", 0.6667, 0.6667, 0.2373], ["N", 0.8333, 1.0, 0.2373], ["N", 0.6667, 0.1667, 0.2373], ["N", 0.8333, 0.5, 0.2373], ["N", 0.0, 0.8333, 0.2373], ["N", 1.0, 0.3333, 0.2373], ["H", 0.3333, 1.0, 0.2593], ["H", 0.1667, 0.1667, 0.2593], ["H", 0.3333, 0.5, 0.2593], ["H", 0.5, 0.8333, 0.2593], ["H", 0.6667, 0.6667, 0.2593], ["H", 0.6667, 0.1667, 0.2593], ["H", 0.8333, 0.5, 0.2593], ["H", 0.0, 0.8333, 0.2593], ["H", 1.0, 0.3333, 0.2593], ["O", 0.669, 0.9034, 0.8052], ["O", 0.9927, 0.9738, 0.9609], ["O", 0.9681, 0.2704, 0.7007], ["O", 0.4423, 0.9544, 0.7422], ["Sc", 0.5019, 0.344, 0.9333], ["O", 0.1695, 0.4251, 0.7652], ["Sc", 0.0149, 0.1742, 0.6662], ["Sc", 0.339, 0.8196, 0.668], ["O", 0.9869, 0.8407, 0.6847], ["O", 0.663, 0.4985, 0.9099], ["O", 0.194, 0.9468, 0.8569], ["O", 0.8401, 0.177, 0.6452], ["O", 0.8191, 0.3327, 0.9112], ["O", 0.376, 0.2004, 0.8116], ["Sc", 0.4179, 0.4167, 0.8276], ["O", 0.3202, 0.6537, 0.9614], ["Sc", 0.1667, 0.9996, 0.6666], ["Sc", 0.2439, 0.8624, 0.7311], ["O", 0.8227, 0.5015, 0.6927], ["O", 0.6805, 0.6811, 0.6872], ["O", 0.331, 0.164, 0.9582], ["O", 0.6581, 0.8407, 0.8665], ["O", 0.609, 0.3006, 0.7512], ["Sc", 0.8325, 0.518, 0.9325], ["Sc", 0.1557, 0.1583, 0.9351], ["O", 0.1338, 0.6636, 0.8159], ["O", 0.8375, 0.8526, 0.9082], ["Sc", 0.4845, 0.6469, 0.9467], ["Al", 0.0519, 0.2539, 0.7813], ["Sc", 0.5733, 0.2757, 0.7972], ["O", 0.5066, 0.832, 0.6897], ["O", 0.1612, 0.9114, 0.7987], ["O", 0.3797, 0.5559, 0.8073], ["Sc", 0.6678, 0.9889, 0.6691], ["O", 0.1588, 0.336, 0.642], ["O", 0.8664, 0.6816, 0.9607], ["Sc", 0.5222, 0.6802, 0.7129], ["O", 0.6027, 0.1115, 0.7893], ["O", 0.328, 0.6626, 0.6428], ["Sc", 0.5014, 0.8426, 0.8924], ["Sc", 0.8303, 0.0246, 0.8793], ["O", 0.8246, 0.1588, 0.9605], ["O", 0.5671, 0.5793, 0.8483], ["O", 0.5678, 0.464, 0.796], ["O", 0.5216, 0.173, 0.9089], ["O", 0.1425, 0.708, 0.7601], ["O", 0.6681, 0.3413, 0.9588], ["O", 0.594, 0.5727, 0.7383], ["Sc", 0.0156, 0.8574, 0.8805], ["O", 0.1552, 0.4855, 0.9102], ["O", 0.6526, 0.8173, 0.962], ["O", 0.3344, 0.5084, 0.7012], ["O", 0.3374, 0.1493, 0.642], ["Sc", 0.5228, 0.7541, 0.8302], ["O", 0.4936, 0.0237, 0.9606], ["Al", 0.0167, 0.8286, 0.9428], ["O", 0.8768, 0.6439, 0.7946], ["Sc", 0.7473, 0.11, 0.8149], ["Sc", 0.6752, 0.4627, 0.7258], ["O", 0.6785, 0.0012, 0.9134], ["O", 0.4932, 0.4939, 0.6416], ["Sc", 0.3348, 0.198, 0.7159], ["Sc", 0.7478, 0.5708, 0.8261], ["O", 0.1798, 0.733, 0.6955], ["O", 0.3348, 0.8315, 0.9142], ["O", 0.9156, 0.2501, 0.7988], ["Sc", 0.2741, 0.8494, 0.8309], ["O", 0.1251, 0.1735, 0.8024], ["Sc", 0.686, 0.6755, 0.8847], ["O", 0.6647, 0.1653, 0.6912], ["O", 0.6714, 0.3388, 0.644], ["O", 0.4988, 0.4891, 0.9619], ["O", 0.7462, 0.1406, 0.8588], ["O", 0.1291, 0.2968, 0.9605], ["O", 0.6775, 0.3586, 0.8372], ["O", 0.0192, 0.1643, 0.7473], ["O", 0.9808, 0.5017, 0.6461], ["O", 0.3406, 0.03, 0.691], ["O", 0.5062, 0.9982, 0.6443], ["Sc", 0.4467, 0.5068, 0.7675], ["O", 0.1691, 0.8335, 0.9605], ["Sc", 0.2242, 0.0953, 0.78], ["Sc", 0.662, 0.1586, 0.9375], ["O", 0.1772, 0.1865, 0.6923], ["Sc", 0.6899, 0.2699, 0.8757], ["Al", 0.8289, 0.8305, 0.6692], ["O", 0.8461, 0.6916, 0.8611], ["Sc", 0.9956, 0.3262, 0.9334], ["O", 0.4041, 0.8069, 0.8555], ["Al", 0.8809, 0.1029, 0.7227], ["Sc", 0.2954, 0.448, 0.8908], ["Sc", 0.8174, 0.9723, 0.94], ["Sc", 0.1724, 0.1149, 0.8419], ["O", 0.3955, 0.8119, 0.8005], ["O", 0.8314, 0.6764, 0.6437], ["O", 0.006, 0.6962, 0.9155], ["Sc", 0.8402, 0.3399, 0.6716], ["O", 0.1711, 0.8336, 0.6438], ["O", 0.845, 0.9947, 0.6909], ["Sc", 0.2457, 0.6243, 0.7846], ["O", 0.0096, 0.0127, 0.6431], ["O", 0.7241, 0.0385, 0.7414], ["Sc", 0.3358, 0.9969, 0.9323], ["Sc", 0.1742, 0.6609, 0.9323], ["Al", 0.0549, 0.7285, 0.7906], ["Sc", 0.5032, 0.1718, 0.6659], ["O", 0.4727, 0.6423, 0.9039], ["O", 0.7133, 0.8628, 0.6438], ["Sc", 0.1703, 0.3465, 0.7257], ["O", 0.2664, 0.3189, 0.857], ["O", 0.2265, 0.0293, 0.7408], ["Sc", 0.0023, 0.6733, 0.6721], ["O", 0.9906, 0.0158, 0.861], ["O", 0.139, 0.9735, 0.9178], ["O", 0.3223, 0.3127, 0.7478], ["O", 0.4481, 0.6912, 0.7538], ["O", 0.9766, 0.1474, 0.9143], ["Sc", 0.3281, 0.4947, 0.659], ["Sc", 0.6585, 0.5141, 0.6645], ["Sc", 0.6116, 0.1305, 0.7353], ["O", 0.5283, 0.3409, 0.6943], ["O", 0.3232, 0.3225, 0.915], ["O", 0.9977, 0.4964, 0.9577], ["Sc", 0.5459, 0.8937, 0.7711]]}, "definitions": "The barrier for holes is the channel's valence edge less the insulator's, and that for electrons is the insulator's conduction edge less the channel's. By our own rule, the glass's valence edge passes over one filled level for every 20 anions, which in oxides usually puts it 0.2 to 0.7 eV under the highest, and with nitrogen can put it further. Its conduction edge passes over up to as many empty levels that are spread over fewer than ten atoms.", "run_times": ["r²SCAN and HSE06 on the channel's crystal (4 atoms): 11 s on 16 vCPUs (Intel Xeon).", "melt, quench and vibrations of the glass with PET-MAD, 6 runs (105 atoms): 1,690 to 1,758 s each on 4 vCPUs (AMD EPYC).", "r²SCAN relaxation of the glass in the DFT code, 6 runs (105 atoms): 90 to 302 s each on 16 vCPUs (AMD EPYC, Intel Xeon).", "levels of the glass in the DFT code, once with HSE06 and twice with dielectric-dependent PBE0, 6 runs (105 atoms): 228 to 776 s each on 16 vCPUs (AMD EPYC, Intel Xeon).", "melt and quench of the insulator on the channel with PET-MAD, 10 runs (292 atoms): 810 to 1,954 s each on 16 vCPUs (AMD EPYC, Intel Xeon).", "r²SCAN relaxation of the stack in the DFT code, 10 runs (382 atoms): 311 to 629 s each on 16 vCPUs (AMD EPYC, Intel Xeon)."]}